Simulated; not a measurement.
{"film": "amorphous In–Zn oxide (In:Zn = 2:1)", "defect": "one added O", "series": "Added O atoms in amorphous In–Zn oxide (In:Zn = 2:1), from site to site", "method": "Plane-wave PAW DFT in our DFT code, at the one k-point (¼, ¼, ¼) and at the film's own fixed lattice. r²SCAN found the structures, with the middle of a smooth cutoff at 330 eV in the searches and then at 540 eV. HSE06, DD-PBE0 and HISS are single points at those structures, at 510 eV. DD-PBE0 has 1/ε∞ = 0.246 of exact exchange, by the film's calculated ε∞, and HISS is a double range-separated hybrid. An even number of electrons was relaxed without spin, and then tested for a lower magnetic state in r²SCAN, but in the hybrids only at a peroxide's saddles with a narrow gap. \"HSE06, relaxed\" is no single point, but has each structure converged again in HSE06. At each charge DFT relaxed starting structures about the site. Where a first round of those gave a form of the wanted sort, with an even number of electrons, a learned potential proposed more. The lowest form of that sort was taken, which needn't be the lowest in the cell. Where hops were searched, it then settled, step by step, into any lower minimum that it reaches with its charge kept, either over less than 0.2 eV or, if that minimum is no hop away, by a way no higher than its lowest hop. The film wasn't annealed about it. At −2 the added O is an oxide ion like the rest, and is taken to be the one that is left over when all O are matched to the perfect film's sites by the least movement. At 0 two O are bonded, as a peroxide. The first starts lay within about 3.5 Å of the chosen O, and were followed wherever they relaxed to. The charge −1, which has one hole within 4.2 Å of the added O, was searched from their forms. A single hole counts as trapped if two atoms have at least 0.45 of its spin in r²SCAN, by Hirshfeld's moments. r²SCAN tends to spread a hole, and to distort the film too little about it. It may find none where a hybrid would, and the hybrids' single points may bind one too weakly. That, or a missed form, would make the correlation energy U too low. So a hole was also relaxed in HSE06 directly, with the metals pushed back from one O near the defect, and the spin set there. It began from r²SCAN's lowest minimum, or from the form with no hole, and r²SCAN's starts may include its result. In \"HSE06, relaxed\", levels and comparisons between sites take the lower of the two forms, unless that hole went over 4.2 Å away. Where it's over 0.1 eV the lower, those comparisons leave out the other methods' values that involve this charge, as a film's means always do. They leave out those values in every method where HSE06's hole didn't stay at the defect, and r²SCAN's lies over 0.2 eV above one that spread or went elsewhere. A formation energy has the Fermi level at the same method's conduction edge, counts O from ½O₂ at rest, and has Kumagai and Oba's correction for a charge's images. A level (q/q′) is the Fermi level at which those charges' lowest forms tie. Unless they say otherwise, levels are counted from the same method's conduction edge in the perfect cell, with its atoms at rest, so a positive one is in the band. The valence edge is that cell's highest filled level, and a level under it means that the holes would rather be in the band. Two charges' forms may lie at different places, and what is calculated from both then includes the energy of that move. The edges are from a 2×2×2 mesh through Γ. Electrons that spread over more than a quarter of the atoms are the band's, and give no value. Atoms' charges and spins, lengths and harmonic wavenumbers are r²SCAN's, the last with all but the defect's own atoms held. A free energy adds the ideal gases, those atoms' modes and an O₂'s spin states, less the chosen O's three modes for each O of the film that those atoms include or replace, and no other change in the film's vibrations or edges. To see whether the glass itself had relaxed, each of r²SCAN's forms was undone and relaxed, which can miss a gain. A form one hop away wasn't, and may include one. It's the end of a hop that was recorded, and others may end lower. In, Ga and Zn count as bonded to O, F or N within 2.65, 2.35 and 2.5 Å, and to Cl within 0.35 more. Two anions are bonded within 2.1 Å, or 2.3 with Cl. A metal's count of O leaves out an added O₂. Its bond to O is broken or made if it passes that length by 0.15 Å on both sides. Coordinates are in Å from the middle of the defect's anions, or from the O that has most of a lone hole, as are a form's distances to the chosen site and to other forms. The film's change leaves out any atom that is added or taken out, with its bonds.", "film's_making": "The film is modelled by 8 cubic, periodic and stoichiometric cells of 168 atoms, with no surface and no hydrogen of their own. A learned potential cooled each from a melt, at 30 K/ps from 1,900 to 700 K, at no pressure. Most compositions were cooled more slowly, but those like this one then tend to crystallise. r²SCAN relaxed the cells to zero pressure, though a cube keeps a shear stress of about 1 GPa, and aged them: it put a vacancy (neutral, and +2) or a proton at each O, or a hydride beside each metal atom, relaxed, undid that and relaxed again, and kept any form that was over 0.04 eV lower with no O–O or metal–metal bond. A wider search can still find lower ones. A sputtered or ALD film isn't made so, and its structure may differ.", "known_errors": "At 30 sites of ten such defects in three compositions, r²SCAN's search was repeated with up to twice the starts and other random shakes. Of their 55 forms, 51 kept their energy within 0.05 eV. The other four differed by 0.3 to 0.5 eV (20 to 35% of r²SCAN's mean gap), two each way, so a search can miss a lower form. In cells four times as large, relaxed again in r²SCAN at the lower cutoff and with no new search, 55 formation energies moved by 0.13 eV, and 39 levels by 0.12 (root mean squares; both about 9% of that gap). Those of charged added O, of two holes and of two trapped electrons moved by up to 0.5. At the same structures, 16 r²SCAN levels differed in VASP by 0.04 eV, and 47 formation energies by 0.08 (root mean squares; 3 and 6% of that gap). From each method's conduction edge, 27 two-electron levels of added O, and of N, F or Cl in an O's place, lay on average 0.60 eV higher in r²SCAN than in the RPA with G₀W₀'s edge, and 0.42 higher in HSE06 (20 and 14% of G₀W₀'s gap). DD-PBE0's and HISS's differed from the RPA's by 2 and 4% of it (root mean squares).", "lab_check": "No energy or level of this defect in an amorphous film was compared with a measurement, so those and their trends with composition are unchecked. We found no sound measured energy of a peroxide of In, Ga or Zn. In crystals, the enthalpies of making Li₂O₂, SrO₂ and BaO₂ from their metals' oxides and O₂ were compared with measured ones, at 298 K and with r²SCAN's harmonic modes. HSE06's were too high by 0.29 eV for each added O (a root mean square; 49% of their size), which misses our bar of 0.2 eV, DD-PBE0's by 49%, HISS's by 41% and r²SCAN's by 27%. HSE06's changes between metals were off by 17% of the measured changes, within our bar of 50%. HSE06's gap of amorphous InGaZnO₄ is 21% under measured ones, and DD-PBE0's and HISS's are 8 to 9% over.", "cell": {"atoms": "In48 Zn24 O96", "side_Å": 12.98, "film's_density_g/cm³": 6.48}, "site": "cell 5, site 141, an O that was chosen at random, apart from its cell's others", "cell's_gap_eV": {"r²SCAN": 0.92, "HSE06": 1.98, "DD-PBE0": 2.63, "HISS": 2.87, "HSE06, relaxed": 2.05}, "calculated_static_permittivity_in_the_correction": 14.2, "charges": [{"charge": "0", "starting_structures": "48", "it_is": "a peroxide ion", "bonds": ["O–O at 1.483 Å"], "its_anions": [{"atom": "O", "its_metals_(and_how_many_O_each_has)": "In at 2.22 Å (5 O), In at 2.25 Å (6 O)", "Bader_charge_e": -0.75}, {"atom": "O", "its_metals_(and_how_many_O_each_has)": "In at 2.22 Å (6 O), In at 2.31 Å (5 O), Zn at 2.40 Å (5 O)", "Bader_charge_e": -0.7}], "from_the_chosen_site_Å": 3.54, "film's_change": {"furthest_move": "O by 0.89 Å", "move_over_0.5_Å": "2 O and 1 In", "bonds_broken": "2 In–O and 1 Zn–O", "bonds_made": "3 In–O"}, "its_own_atoms'_wavenumbers_cm⁻¹": [876, 472, 389, 289, 269, 179], "to_add_for_a_free_energy_eV": {"against": "0.2 bar of O₂"}}, {"charge": "−1", "starting_structures": "16, of which 14 spread the hole over many atoms", "its_anions": [{"atom": "O", "its_metals_(and_how_many_O_each_has)": "In at 2.12 Å (5 O), In at 2.22 Å (5 O), In at 2.33 Å (6 O)", "Bader_charge_e": -1.07, "spin": 0.34}], "atoms_with_at_least_0.1_of_the_hole's_spin": [{"atom": "O", "its_metals_(and_how_many_O_each_has)": "Zn at 1.96 Å (4 O), Zn at 2.09 Å (5 O), In at 2.52 Å (6 O)", "Bader_charge_e": -0.97, "spin": 0.55, "is_the_defect's_own_atom": false}, {"atom": "O", "its_metals_(and_how_many_O_each_has)": "In at 2.12 Å (5 O), In at 2.22 Å (5 O), In at 2.33 Å (6 O)", "Bader_charge_e": -1.07, "spin": 0.34, "from_the_first_Å": 2.39, "is_the_defect's_own_atom": true}], "from_the_chosen_site_Å": 6.8, "film's_change": {"furthest_move": "O by 0.88 Å", "move_over_0.5_Å": "2 O", "bonds_broken": "3 In–O and 1 Zn–O", "bonds_made": "2 In–O"}, "of_which_the_images'_correction_in_r²SCAN_eV": 0.07, "the_hole_as_it_relaxed_in_HSE06_directly,_with_that_method's_lengths_and_spins": {"its_anions": [{"atom": "O", "its_metals_(and_how_many_O_each_has)": "In at 2.22 Å (6 O), In at 2.24 Å (6 O), In at 2.33 Å (6 O)", "spin": 0.83}], "atoms_with_at_least_0.1_of_the_hole's_spin": [{"atom": "O", "its_metals_(and_how_many_O_each_has)": "In at 2.22 Å (6 O), In at 2.24 Å (6 O), In at 2.33 Å (6 O)", "spin": 0.83, "is_the_defect's_own_atom": true}], "from_the_chosen_site_Å": 6.86, "from_the_other_charges'_forms_Å": {"0": 5.3, "−2": 0.4}, "film's_change": {"furthest_move": "O by 1.27 Å", "move_over_0.5_Å": "5 O", "bonds_broken": "3 In–O and 1 Zn–O", "bonds_made": "3 In–O and 2 Zn–O"}}}, {"charge": "−2", "starting_structures": "48", "it_is": "an oxide ion", "its_anions": [{"atom": "O", "its_metals_(and_how_many_O_each_has)": "In at 2.14 Å (6 O), In at 2.14 Å (6 O), In at 2.25 Å (5 O), In at 2.40 Å (6 O)", "Bader_charge_e": -1.3}], "from_the_chosen_site_Å": 6.84, "film's_change": {"furthest_move": "O by 1.38 Å", "move_over_0.5_Å": "5 O and 1 In", "bonds_broken": "3 In–O", "bonds_made": "3 In–O and 1 Zn–O"}, "its_own_atoms'_wavenumbers_cm⁻¹": [534, 368, 331], "of_which_the_images'_correction_in_r²SCAN_eV": 0.35, "to_add_for_a_free_energy_eV": {"against": "0.2 bar of O₂"}}], "between_the_charges'_forms_in_r²SCAN_Å": {"0 and −1": 4.9, "0 and −2": 5.0, "−1 and −2": 6.4}, "levels_from_the_conduction_edge_eV": {"(0/−2)": {"HSE06, relaxed": -0.92}, "(0/−1)": {"HSE06, relaxed": -0.43}, "(−1/−2)": {"HSE06, relaxed": -1.4}}, "those_levels_over_the_valence_edge_eV": {"(0/−2)": {"HSE06, relaxed": 1.14}, "(0/−1)": {"HSE06, relaxed": 1.63}, "(−1/−2)": {"HSE06, relaxed": 0.65}}, "correlation_energy_U,_the_second_electron's_level_less_the_first's_eV": {"HSE06, relaxed": -0.98}, "stablest_of_these_charges_at_the_conduction_edge,_before_any_hop": {"r²SCAN": "−2", "HSE06": "−2", "DD-PBE0": "−2", "HISS": "−2", "HSE06, relaxed": "−2"}, "those_methods_agree_on_it": true, "notes": ["At charge −2, this is the form into which it settled while its hops were searched, 0.76 eV under the first search's lowest in r²SCAN.", "At charge −2, the film doesn't go back once the defect is undone, but in r²SCAN stays 0.08 eV over where it began.", "At charge −1, r²SCAN's search also reached a form that is 0.62 eV lower, but isn't counted, as it spreads its hole over many atoms."], "note_on_the_runs": "A run of rough relaxations has up to four, with the time of all and the steps of the longest.", "run_times": ["rough r²SCAN relaxations of a search, in our DFT code, 51 runs (168 to 169 atoms): 60 to 2,044 s each on 4 vCPUs (AMD EPYC, AMD EPYC 9755, Intel Xeon).", "relaxations with a learned potential, and not DFT, 2 runs (169 atoms): 7 to 8 s each on one shared H100.", "r²SCAN relaxation and single point, in our DFT code, 11 runs (168 to 169 atoms): 162 to 433 s each on 8 vCPUs (AMD EPYC, AMD EPYC 9755).", "single points in HSE06, DD-PBE0, HISS, with the search for lower states, in our DFT code, 5 runs (169 atoms): 38 to 129 s each on one H100.", "HSE06 relaxation and single point, in our DFT code, 7 runs (169 atoms): 21 to 78 s each on one H100.", "r²SCAN force constants by finite differences, in our DFT code, 4 runs (168 to 169 atoms): 153 to 636 s each on 8 vCPUs (AMD EPYC, AMD EPYC 9755, Intel Xeon).", "the molecule O₂ in each method, in our DFT code (2 atoms): 246 s on 8 vCPUs (AMD EPYC).", "single points in HSE06, DD-PBE0, HISS, with the search for lower states, in our DFT code (168 atoms): 37 s on one H200.", "HSE06 relaxation and single point, in our DFT code (168 atoms): 25 s on one H200.", "single points in r²SCAN, HSE06, DD-PBE0, HISS, with the search for lower states, in our DFT code (168 atoms): 121 s on one H200.", "single points in HSE06, with the search for lower states, in our DFT code (168 atoms): 36 s on one H200."]}